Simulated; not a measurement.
{"property": "capture of carriers at a defect's level", "host": "zinc-blende GaP", "formula": "GaP", "space_group": "F-43m", "defect": "Cr on a site of Ga", "symbol": "Cr_Ga", "level": "(0/-1)", "series": ["Capture at the levels of Cr_Ga in zinc-blende GaP", "Capture at the (0/-1) level of Cr_Ga in zinc-blende GaP, alone and with a neighbouring defect", "Capture at the (0/-1) level of defects on a site of Ga in zinc-blende GaP", "Capture at the (0/-1) level of Cr on a cation's site, in several hosts"], "method": "Every value is calculated by DFT, and not measured, in our plane-wave PAW DFT code. Each is under its method's name: the screened hybrid HSE06; DD-r²SCAN, which is r²SCAN with a share of 1/ε∞ = 0.107 of unscreened exact exchange; the middle-range hybrid HISS; or plain r²SCAN, whose gap is too narrow. The cell has 216 sites, on r²SCAN's lattice, with one mean-value k-point and smooth cutoffs centred on 390 eV (HSE06 and HISS) and 480 eV (DD-r²SCAN and r²SCAN). Each charge's start came from a search of many sites, shapes and spins in r²SCAN and HSE06. HSE06 relaxed those starts. To find two states that a downhill path joins, one charge's structure is then given the other charge and relaxed. Each method relaxed both states at those spins, and followed each along the line through the minima, with closed shells kept unpolarised. Lower electronic states were searched for at both minima's structures, and not at the other points. The points take a looser SCF tolerance than the default, which moved a test's energy by under 0.2 meV. Where the carrier leaves its orbital on the defect, the difference of the two curves is extended as a straight line. Levels have Kumagai and Oba's correction (Phys. Rev. B 89, 195205), and count from that method's own band edges. The ions beyond the cell are added, as a second vibration that a point charge displaces, to the relaxation energies, Huang–Rhys factors, light, barriers and cross-sections. Cross-sections follow Alkauskas, Yan and Van de Walle (Phys. Rev. B 90, 075202), on each method's anharmonic curves. All take HSE06's electron–phonon coupling with the bands within 26 meV of the edge, uncorrected for the cell's charge, and a point charge's Sommerfeld factor at HSE06's harmonic mean mass. That analysis is by our own code. There is no spin–orbit coupling, dispersion term, vibrational entropy or narrowing of the gap by vibrations.", "lab_check": {"result": "This kind missed most of the marks that were set before it was compared with measurements. Only its levels passed. The figures are HSE06's, mostly for Si, Ge and GaN, and no gate oxide or silicon nitride was checked.", "levels": "Passed in HSE06 and DD-r²SCAN, and missed in the other two. 55 of 57 were found, and missed by 0.13 eV on average (10% of the gap), and by up to 0.67. DD-r²SCAN's missed by 0.13, HISS's by 0.18 and r²SCAN's by 0.28. Differences within a host missed by 0.14 eV, which is 90% of their mean size, though those over 0.2 eV had the right sign in 93% of pairs. The only three in oxides (Ga₂O₃ and ZnO) were all about 0.4 eV too shallow (34 to 71% of their depth). HSE06's gaps of GaN and AlN are 8% too narrow, and the other hybrids' 5 to 16% too wide. Oxides' gaps may be further off.", "relaxation_energies": "Missed. 20 were too large by 0.17 eV on average (53% of the measured mean), as an offset and not a factor, and the other hybrids' were larger still. In GaN about 0.07 eV of that comes from how the measured ones are defined. Changes within a host were good to 28%, and those over 0.1 eV had the right sign in 96% of pairs. Ten phonon energies were 37% too low, largely as they leave out the ions beyond the cell.", "light": "Missed. All 16 energies were too low, by 0.45 eV on average (17%; DD-r²SCAN's missed by 12% and HISS's by 11%) and by up to 1.3 in ZnO, though changes over 0.2 eV within a host all had the right sign. Ten widths in GaN were within 11% on average, but their order was unreliable.", "cross_sections": "Missed badly. 30 of 44 got a value. The 16 that release under three times their relaxation energy were off by a median factor of 10, and by up to 10⁵. The other 14 were off by a median factor of about 6,000, and by up to 10¹⁰ or more, nearly all too low, as were all 7 at attractive centres.", "barriers": "Missed. The cross-sections' own had a value for only 11, which missed by 0.02 eV on average, or as much as their size. Of the 16 classical barriers on the curves, 8 were under 0.1 eV, and the rest were 0.12 to 2.3 eV. So a high barrier or a small cross-section here doesn't show that the real capture is slow."}, "known_error": "A random sample, of 69 levels of 25 defects, was repeated in HSE06 in a cell about twice as large, at one k-point. In gaps over 2 eV the levels moved by 0.3% of the gap on average, the relaxation energies by 1.5% of their mean and the barriers by 5% of theirs. In narrower gaps those were 1.3%, 7% and 27%, the last mostly in a few cases. Cross-sections typically moved under twofold, but at worst by over 10⁵ (in Ge). By the later, fuller set of those repeats, about one in nine distances between the minima, and one in seven Huang–Rhys factors, moved by 10% or more. Searching 26 crossings in all coordinates changed their barriers by about 20% of their mean, and lowered 5 by over 0.1 eV. In a small cell, VASP's HSE06 repeated 172 sums of the two relaxation energies to 0.3% of their mean in the wider gaps, and to 0.5% in the narrower. In one more it ended in another electronic state, and was 55% higher. A barrier that rests on an extended curve is rough. Searching 47 defects again, with three times the random moves, found a state that was over 0.1 eV lower at 5 of their 154 stable charges (3%), all in oxides.", "definitions": "Q is the mass-weighted distance along the straight line from the higher charge's minimum (x = 0) to the lower's (x = 1). A charge's relaxation energy is its energy at the other's structure above its own minimum. Its phonon energy is from the cell's curvature along Q about that minimum, and its Huang–Rhys factor counts the phonons in its relaxation. A barrier on the curves is the least classical energy at which the two states meet, with the carrier at its band's edge. Tunnelling or a crossing off the line can make a real activation energy far lower, and a repulsive centre's field adds to it. Marcus's is (released − λ)²/4λ, for the mean relaxation energy λ, where the two are within twofold. A capture is inverted if it releases more than the final charge's relaxation energy. Light's energies are vertical ones, between the level and that band's edge. They're given where they lie in the gap and both charges keep the carrier on the defect, and don't show that it glows. A width is at half height, for a Gaussian. It takes one vibration along the line for all those in the cell, and so is narrower than they would give wherever soft and stiff ones both take part. A cross-section is for direct capture by many phonons alone, into one final structure, and is the coefficient over √(3kT/m), with the density-of-states mass. It leaves out capture through excited or hydrogen-like states, other vibrations, Auger capture and light, so a real one can be far larger. The carrier is taken to be in its band, though many oxides trap holes by themselves. A host's atom between the sites, with an empty site beside it, has sometimes just swung aside by about 1 Å, with its bonds whole. A small v is a vacancy.", "notes_with_values_in_HSE06_unless_they_name_another_method": ["Some of these results are doubtful; see the notes after them."], "band_gap_eV": {"HSE06": 2.26, "DD-r²SCAN": 2.35, "HISS": 2.54, "r²SCAN": 1.85}, "level_above_valence_band_eV": {"HSE06": 0.96, "DD-r²SCAN": 1.08, "HISS": 0.92, "r²SCAN": 0.95}, "distance_between_the_minima_u½Å": {"HSE06": 2.13, "DD-r²SCAN": 1.87, "HISS": 1.99, "r²SCAN": 1.85}, "longest_move_of_an_atom_Å": {"HSE06": 0.13, "DD-r²SCAN": 0.11, "HISS": 0.12, "r²SCAN": 0.11}, "part_of_each_relaxation_energy_from_ions_beyond_the_cell_eV": 0.02, "states": [{"charge": 0, "net_spin_μB": 3, "structure_in_HSE06": "One Cr lies on a 4-fold site of Ga, with 4 P at 2.36 to 2.37 Å.", "relaxation_energy_eV": {"HSE06": 0.19, "DD-r²SCAN": 0.17, "HISS": 0.2, "r²SCAN": 0.15}, "phonon_energy_meV": {"HSE06": 17, "DD-r²SCAN": 18, "HISS": 19, "r²SCAN": 18}, "Huang_Rhys_factor": {"HSE06": 10.0, "DD-r²SCAN": 8.3, "HISS": 9.7, "r²SCAN": 7.8}}, {"charge": -1, "net_spin_μB": 4, "structure_in_HSE06": "One Cr lies on a 4-fold site of Ga, with 4 P at 2.39 to 2.41 Å.", "relaxation_energy_eV": {"HSE06": 0.18, "DD-r²SCAN": 0.17, "HISS": 0.2, "r²SCAN": 0.15}, "phonon_energy_meV": {"HSE06": 17, "DD-r²SCAN": 19, "HISS": 20, "r²SCAN": 18}, "Huang_Rhys_factor": {"HSE06": 9.6, "DD-r²SCAN": 8.1, "HISS": 9.4, "r²SCAN": 7.6}}], "electron_capture": {"reaction": "Cr_Ga(0) + e⁻ → Cr_Ga(-1)", "centre": "neutral", "energy_released_eV": {"HSE06": 1.3, "DD-r²SCAN": 1.27, "HISS": 1.63, "r²SCAN": 0.9}, "barrier_rests_on_an_extended_curve_in": "HSE06, DD-r²SCAN, HISS and r²SCAN", "barrier_on_the_curves_eV": {"HISS": "over 2.5"}, "Marcus's_barrier_eV": {"HSE06": 1.68, "DD-r²SCAN": 1.83, "HISS": "over 2.5", "r²SCAN": 0.91}, "emitted_light_eV": {"HSE06": 1.12, "DD-r²SCAN": 1.11, "HISS": 1.43, "r²SCAN": 0.74}, "its_width_at_0_K_eV": {"HSE06": 0.14, "DD-r²SCAN": 0.15, "HISS": 0.16, "r²SCAN": 0.14}, "absorbed_light_that_frees_the_carrier_eV": {"HSE06": 1.49, "DD-r²SCAN": 1.44, "HISS": 1.83, "r²SCAN": 1.05}, "doubts_on_the_cross_section": "In HSE06 the capture releases over three times its relaxation energy, where one vibration gives far too little, and other routes usually take over. The coupling is that of one of several orbitals of nearly the same energy, so the carrier's own may differ.", "direct_multiphonon_cross_section_at_300_K_cm²": {"HSE06": "under 1e-24", "DD-r²SCAN": "under 1e-24", "HISS": "under 1e-24", "r²SCAN": "under 1e-24"}, "in_HSE06": {"coupling_eV_per_u½Å": 0.0032, "coupling_taken_at": "Cr_Ga(-1)", "Sommerfeld_factor_at_300_K": 1.0}}, "hole_capture": {"reaction": "Cr_Ga(-1) + h⁺ → Cr_Ga(0)", "centre": "attractive", "energy_released_eV": {"HSE06": 0.96, "DD-r²SCAN": 1.08, "HISS": 0.92, "r²SCAN": 0.95}, "barrier_rests_on_an_extended_curve_in": "HSE06, DD-r²SCAN, HISS and r²SCAN", "Marcus's_barrier_eV": {"HSE06": 0.8, "DD-r²SCAN": 1.24, "HISS": 0.64, "r²SCAN": 1.05}, "emitted_light_eV": {"HSE06": 0.77, "DD-r²SCAN": 0.91, "HISS": 0.71, "r²SCAN": 0.8}, "its_width_at_0_K_eV": {"HSE06": 0.15, "DD-r²SCAN": 0.14, "HISS": 0.16, "r²SCAN": 0.14}, "absorbed_light_that_frees_the_carrier_eV": {"HSE06": 1.14, "DD-r²SCAN": 1.25, "HISS": 1.11, "r²SCAN": 1.1}, "doubts_on_the_cross_section": "In HSE06 the capture releases over three times its relaxation energy, where one vibration gives far too little, and other routes usually take over. An attractive centre often captures much faster through its hydrogen-like states.", "direct_multiphonon_cross_section_at_300_K_cm²": {"HSE06": 1e-22, "DD-r²SCAN": "under 1e-24", "HISS": 1.8e-21, "r²SCAN": "under 1e-24"}, "in_HSE06": {"coupling_eV_per_u½Å": 0.0095, "coupling_taken_at": "Cr_Ga(0)", "Sommerfeld_factor_at_300_K": 6.8, "coefficient_at_300_K_cm³_per_s": 1.5e-15, "cross_section_cm²": {"150 K": "under 1e-24", "450 K": 6.1e-21}, "its_activation_energy_near_300_K_eV": 0.26}}, "agreement_between_methods": {"the_level_lies": {"in the gap's lower half": "HSE06, DD-r²SCAN and HISS", "in the gap's upper half": "r²SCAN"}, "the_lower_barrier_on_the_curves_is": {"the hole's": "HSE06, DD-r²SCAN and HISS", "the electron's": "r²SCAN"}, "the_electron's_capture_is": {"inverted": "HSE06, DD-r²SCAN, HISS and r²SCAN"}, "the_hole's_capture_is": {"inverted": "HSE06, DD-r²SCAN, HISS and r²SCAN"}, "range_of_λ_among_the_hybrids_as_percent_of_its_mean": 18}, "atoms_in_HSE06": {"orbital_that_takes_the_carrier": "By Löwdin's projections at x = 0.5 and one k-point, which can make like atoms differ, it has 47% on Cr1 (mostly d), 14% on P3 (mostly p) and 14% on P2 (mostly p), and 4% on the half of the atoms that is furthest from the defect.", "bonds_and_near_distances_that_change_most_Å_from_0_to_-1": ["Ga1–P2 2.375 → 2.316", "Ga2–P3 2.375 → 2.316", "P4–Cr1 2.371 → 2.410", "P1–Cr1 2.356 → 2.394", "P2–Cr1 2.367 → 2.400", "P3–Cr1 2.367 → 2.400"], "columns": "atom | place at x = 0, in Å from the defect's middle | move to x = 1, in Å | moments at x = 0 and 1, in μB | Bader charges likewise", "nearest_atoms": ["P1 | -1.19 -1.44 1.44 | -0.01 0.02 -0.02 | -0.02 0.03 | -1.03 -1.03", "P2 | 1.44 -1.35 -1.30 | -0.01 -0.09 -0.10 | -0.06 0.04 | -0.97 -1.05", "P3 | 1.44 1.30 1.35 | -0.01 0.09 0.09 | -0.06 0.04 | -0.97 -1.05", "P4 | -1.24 1.43 -1.43 | 0.01 -0.02 0.02 | 0.02 0.05 | -1.08 -1.06", "Ga1 | 0.10 -2.73 -2.70 | 0.02 -0.05 -0.05 | 0.00 0.02 | 0.96 0.97", "Ga2 | 0.10 2.70 2.73 | 0.02 0.05 0.05 | 0.00 0.02 | 0.96 0.97"]}, "curves_in_HSE06": {"columns": "x | Q in u½Å | the cell's energy in eV above its own minimum, of Cr_Ga(0) | of Cr_Ga(-1). Brackets mark a point that the curve leaves out, as one charge's electrons are changing their state there or before it, and a dash one that wasn't obtained.", "points": ["-4.06 | -8.66 | 2.581 | –", "-2.96 | -6.32 | 1.395 | –", "-1.93 | -4.11 | 0.597 | –", "-0.92 | -1.97 | 0.138 | (0.483)", "0.00 | 0.00 | 0.000 | 0.158", "0.25 | 0.53 | 0.010 | 0.090", "0.50 | 1.07 | 0.041 | 0.040", "0.75 | 1.60 | 0.093 | 0.010", "1.00 | 2.13 | 0.166 | 0.000", "1.93 | 4.12 | (0.433) | 0.147", "2.87 | 6.11 | – | 0.614", "3.78 | 8.07 | – | 1.412", "4.73 | 10.08 | – | 2.608"]}, "host_crystal": {"primitive_cell_Å": ["2.7260 -2.7260 0.0000", "-2.7260 0.0000 -2.7260", "2.7260 2.7260 0.0000"], "supercell_matrix": [[-3, -6, -3], [-3, 0, 3], [-3, 0, -3]], "nearest_image_Å": 16.4, "means_over_directions_in_r²SCAN": {"optical_permittivity": 9.38, "static_permittivity": 11.4, "mean_longitudinal_optical_phonon_meV": 49}, "masses_of_one_band_and_valley_in_HSE06": {"electron": {"density_of_states": 0.38, "harmonic_mean": 0.3}, "hole": {"density_of_states": 0.66, "harmonic_mean": 0.23}}}, "notes_on_the_results": {"notes_with_values_in_HSE06_unless_they_name_another_method": ["In this host bonds that should be equal can come out slightly unequal. "]}, "run_times": ["HSE06 relaxation and search for lower electronic states in our DFT code, 3 runs (216 atoms): 91 to 105 s each on one H100.", "HSE06 in our DFT code: both charges' relaxations, the points of both curves, and the searches for lower electronic states (216 atoms): 701 s on one H100.", "HSE06 relaxation of the perfect supercell, and band edges in the primitive cell, in our DFT code (216 atoms): 19 s on one H100.", "HSE06 electron–phonon couplings with the band edges in our DFT code (216 atoms): 605 s on one H100.", "DD-r²SCAN in our DFT code: both charges' relaxations, the points of both curves, and the searches for lower electronic states (216 atoms): 1,005 s on one H100.", "DD-r²SCAN relaxation of the perfect supercell, and band edges in the primitive cell, in our DFT code (216 atoms): 17 s on one H200.", "HISS in our DFT code: both charges' relaxations, the points of both curves, and the searches for lower electronic states (216 atoms): 856 s on one H100.", "HISS relaxation of the perfect supercell, and band edges in the primitive cell, in our DFT code (216 atoms): 27 s on one H100.", "r²SCAN in our DFT code: both charges' relaxations, the points of both curves, and the searches for lower electronic states (216 atoms): 4,730 s on 32 vCPUs (Intel Xeon 6975P-C).", "r²SCAN relaxation of the perfect supercell, and band edges in the primitive cell, in our DFT code (216 atoms): 124 s on 32 vCPUs (Intel Xeon)."]}